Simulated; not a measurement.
{"title": "Si₂H₆(g) + H* → SiH₃* + SiH₄(g), at a surface Si atom at a step's edge on H-covered Si(001)-2×1 with unrebonded SB steps", "sort": "exchange with a surface group", "process": "epitaxy on Si from the vapour, or its doping, pretreatment or contamination", "equation": "Si₂H₆(g) + H* → SiH₃* + SiH₄(g)", "surface": "H-covered Si(001)-2×1 with unrebonded SB steps: a strip of the top layer, three dimers long, that repeats every eight surface spacings. The steps cross its dimer rows, and each atom of their edges keeps a dangling bond. Each dangling bond bears H. The site is a surface Si atom at a step's edge. In the equation, * marks a group on the surface.", "molecules": ["disilane"], "series": [{"series": "exchange with a surface group, as the face changes (reaction: Si₂H₆(g) + H* → SiH₃* + SiH₄(g); crystal: Si; cover of the other sites: H)", "what_changes": "the face", "here": "(001)-2×1 with unrebonded SB steps, at a surface Si atom at a step's edge"}, {"series": "exchange with a surface group, as the reaction changes (crystal: Si; face: (001)-2×1 with unrebonded SB steps; cover of the other sites: H; at a surface Si atom at a step's edge)", "what_changes": "the reaction", "here": "Si₂H₆(g) + H* → SiH₃* + SiH₄(g)"}], "method": {"slab": "The slab has 7 atomic layers, and was built at the bulk's r²SCAN+rVV10 lattice constants. Its lowest two layers are held, as is the underside's ending of H. The top's reconstruction and cover were chosen, and weren't tested against others. For this record DFT relaxed all but the 128 held atoms of the slab's 304 (Si₂₀₄H₁₀₀), in a periodic cell of 15.37 by 30.75 Å at 90° (4.73 nm²) that is 27.5 Å high.", "dft": "Plane-wave PAW DFT in our DFT code, with a cutoff of 510 eV (around which the plane waves fade out), the single k-point (0.25, 0.25), Gaussian smearing of 0.02 eV and a dipole correction. Each gas is one molecule in a box, at the same cutoff. Structures were converged on r²SCAN+rVV10's own forces, to 0.03 eV/Å unless a doubt says otherwise, by our optimiser, in which a learned potential only chooses the next point. Each energy is then a single point with a search for lower electronic states, magnetic ones included. The values in HSE06-D3(BJ), rev-vdW-DF2, RPBE and ωB97M-V are such single points on r²SCAN+rVV10's structures, and not those methods' own minima or saddles. RPBE has no dispersion term, so can put a state that dispersion binds, as it does a large adsorbed molecule, far too high.", "search": "Paths were searched with the potential PET-MAD (PET-MAD-S 1.6, learned from r²SCAN without spin), with D3(BJ) added. From 2 choices of reacting atoms it relaxed 144 poses with the bonds half made, tried to climb from 20 of them to saddles, and drove the bonds from 10 other starts, and found 13 paths, repeats included. The choices were of these sorts: the two bonds swap partners; the molecule's Si atom gives one of its own H atoms to the leaving group, and takes the surface's. 4 of the lowest paths were then tried in DFT. The record gives one that runs downhill from the gas if there is one, and otherwise the lowest, preferring those without side reactions. Each saddle has a negative curvature in DFT, and was followed down on both sides. A lower path, or another reaction altogether, may exist. Any barrier between the gas and the path's start wasn't searched for in DFT.", "clusters": "A value “on a cluster” is the slab's in ωB97M-V, plus the named method's less ωB97M-V's on H16Si6, which is cut from each structure around the reacting atoms, with H on its 8 cut bonds. A gas is its own cluster. Those runs are our DFT code's, all-electron and scalar-relativistic, with the functionals in x2c-TZVPPall with added diffuse functions, and with no counterpoise correction. CCSD(T) is on restricted Hartree–Fock orbitals, with a frozen core and frozen natural orbitals, in x2c-TZVPPall, and MP2 adds the step to x2c-QZVPPall with diffuse functions, without extrapolating. Whatever the cluster leaves out, such as most of a molecule's binding by dispersion, stays the hybrid's. As a test of the cut, the change from r²SCAN+rVV10 to ωB97M-V in the barrier differs by 0.01 eV between cluster and slab, or 1% of that value.", "zero_point_terms": "They are harmonic, from the vibrations of 14 atoms at and around the reacting bonds, with all the others held. Each is for r²SCAN+rVV10's own states, and needn't suit a method whose value is between others.", "warnings": "The optimiser's points go through the program's interface for dynamics, which can warn of a trajectory's energy whenever the search jumps to an unrelated structure. A real change of electronic state at a given structure shows against its single point, and is then listed as a doubt."}, "known_errors": ["This sort of step hasn't been checked against measurements. Where 17 of our saddles' energies from the gas were set against experiments, mostly for small molecules on silicon and metals, r²SCAN+rVV10 was off by 0.38 eV on average (70% of their mean size), and too low in 16. On the same structures the error was 0.30 eV (55%) in rev-vdW-DF2, 0.28 eV (51%) in RPBE.", "In 94 random steps of this kind, a second search with two to four times the tries found a path more than 0.1 eV lower, or one with no barrier, in 6, where barriers averaged 1.0 eV. Six slower ones hadn't ended, and neither search can find a mechanism that wasn't among its routes.", "On our structures, mostly of non-metals, VASP's single points repeated 133 of r²SCAN+rVV10's barriers to 0.008 eV on average (1% of their mean size), and 159 reaction energies to 0.012 eV (1%). A finer k-mesh moved such values by under 0.01 eV on average (under 1%), and by 0.17 eV at most.", "Energies are electronic ones, extrapolated to no smearing, with no zero-point, thermal or entropy terms and no spin–orbit coupling. They hold for this slab and coverage, and the slab's size wasn't varied for this case."], "reacting_bonds": {"site_and_mechanism": "the molecule's Si atom gives one of its own H atoms to the leaving group, and takes the surface's", "bonds_to_form": ["Si305–Si27", "Si305–H303", "H310–Si306"], "bonds_to_break": ["Si305–Si306", "Si305–H310", "Si27–H303"]}, "outcome": "One saddle was found on the path.", "values": [{"quantity": "barrier", "definition": "The energy of the saddle less that of the path's start.", "eV": {"r²SCAN+rVV10": 1.75, "CCSD(T) on a cluster": 1.88, "HSE06-D3(BJ)": 1.67, "rev-vdW-DF2": 1.63, "RPBE": 1.77, "ωB97M-V": 1.73}, "agreement": "The slab's 4 methods with dispersion span 0.12 eV, or 7% of r²SCAN+rVV10's value.", "zero_point_term_to_add_eV": {"r²SCAN+rVV10": -0.03}}, {"quantity": "saddle's energy from the gas", "definition": "The energy of the saddle less that of the reactants apart. It's negative where the saddle lies below the gas's level.", "eV": {"r²SCAN+rVV10": 1.46, "CCSD(T) on a cluster": 1.48, "HSE06-D3(BJ)": 1.24, "rev-vdW-DF2": 1.32, "RPBE": 1.97, "ωB97M-V": 1.34}, "agreement": "The slab's 4 methods with dispersion agree on the sign, and span 0.22 eV, or 15% of r²SCAN+rVV10's value. RPBE, without dispersion, has the same sign as r²SCAN+rVV10.", "zero_point_term_to_add_eV": {"r²SCAN+rVV10": -0.01}}, {"quantity": "reverse barrier", "definition": "The energy of the saddle less that of the path's end.", "eV": {"r²SCAN+rVV10": 1.79, "CCSD(T) on a cluster": 1.96, "HSE06-D3(BJ)": 1.79, "rev-vdW-DF2": 1.69, "RPBE": 1.63, "ωB97M-V": 1.81}, "agreement": "The slab's 4 methods with dispersion span 0.12 eV, or 7% of r²SCAN+rVV10's value.", "zero_point_term_to_add_eV": {"r²SCAN+rVV10": -0.04}}, {"quantity": "largest rise", "definition": "Each method's own largest rise from one state to a later one, between the reactants and the products, among the states that it calculated. In r²SCAN+rVV10 it's from the path's start to the saddle.", "eV": {"r²SCAN+rVV10": 1.75, "CCSD(T) on a cluster": 1.88, "HSE06-D3(BJ)": 1.67, "rev-vdW-DF2": 1.63, "RPBE": 1.97, "ωB97M-V": 1.73}, "agreement": "The slab's 4 methods with dispersion span 0.12 eV, or 7% of r²SCAN+rVV10's value.", "zero_point_term_to_add_eV": {"r²SCAN+rVV10": -0.03}}, {"quantity": "adsorption energy", "definition": "The energy of the path's start less that of the reactants apart. It's negative where the gas binds, before it reacts. Only places near the reacting sites were searched.", "eV": {"r²SCAN+rVV10": -0.29, "CCSD(T) on a cluster": -0.39, "HSE06-D3(BJ)": -0.43, "rev-vdW-DF2": -0.31, "RPBE": 0.2, "ωB97M-V": -0.39}, "agreement": "The slab's 4 methods with dispersion agree on the sign, and span 0.14 eV, or 48% of r²SCAN+rVV10's value. RPBE, without dispersion, has the opposite sign to r²SCAN+rVV10.", "zero_point_term_to_add_eV": {"r²SCAN+rVV10": 0.02}}, {"quantity": "reaction energy", "definition": "The energy of the products apart less that of the reactants apart. It's negative where the step releases energy. The surface after was relaxed from this path's end, and may not be in its lowest form.", "eV": {"r²SCAN+rVV10": -0.13, "CCSD(T) on a cluster": -0.21, "HSE06-D3(BJ)": -0.26, "rev-vdW-DF2": -0.15, "RPBE": 0.2, "ωB97M-V": -0.2}, "agreement": "The slab's 4 methods with dispersion agree on the sign, and span 0.13 eV, or 100% of r²SCAN+rVV10's value. RPBE, without dispersion, has the opposite sign to r²SCAN+rVV10.", "zero_point_term_to_add_eV": {"r²SCAN+rVV10": 0.0}}, {"quantity": "reaction energy before anything leaves", "definition": "The energy of the path's end less that of the reactants apart.", "eV": {"r²SCAN+rVV10": -0.33, "CCSD(T) on a cluster": -0.48, "HSE06-D3(BJ)": -0.55, "rev-vdW-DF2": -0.36, "RPBE": 0.34, "ωB97M-V": -0.47}, "agreement": "The slab's 4 methods with dispersion agree on the sign, and span 0.22 eV, or 67% of r²SCAN+rVV10's value. RPBE, without dispersion, has the opposite sign to r²SCAN+rVV10.", "zero_point_term_to_add_eV": {"r²SCAN+rVV10": 0.04}}, {"quantity": "desorption energy of what leaves", "definition": "The energy of the products apart less that of the path's end. It includes the surface's relaxation afterwards, and no barrier to it was searched for.", "eV": {"r²SCAN+rVV10": 0.2, "CCSD(T) on a cluster": 0.27, "HSE06-D3(BJ)": 0.29, "rev-vdW-DF2": 0.21, "RPBE": -0.14, "ωB97M-V": 0.27}, "agreement": "The slab's 4 methods with dispersion agree on the sign, and span 0.09 eV, or 45% of r²SCAN+rVV10's value. RPBE, without dispersion, has the opposite sign to r²SCAN+rVV10.", "zero_point_term_to_add_eV": {"r²SCAN+rVV10": -0.03}}], "rate_constants": {"about": "log₁₀ of rates in s⁻¹ over one saddle at one site, by harmonic transition-state theory. Each takes its method's energies, and r²SCAN+rVV10's quantum vibrations of the atoms that the zero-point terms cover, with those under 50 cm⁻¹ raised to that. The spread is that of the methods with dispersion. It isn't the whole error, since tunnelling, other paths, anharmonic motion and the other atoms' entropy are left out. None is given where a barrier is too low for the theory, or from a molecule that the method binds by under 3kT. They haven't been checked against measurements, and aren't rates of growth or etching.", "tables": [{"of": "From the gas over the saddle. It's for a free site and an ideal gas at 1 Torr, and holds while adsorbed molecules mostly desorb again. None is given where they would mostly fill the site.", "rates": [{"celsius": 400, "log10_per_second": {"r²SCAN+rVV10": -8.9, "CCSD(T) on a cluster": -9.1, "HSE06-D3(BJ)": -7.3, "rev-vdW-DF2": -8.0, "RPBE": -12.8, "ωB97M-V": -8.1}, "spread_in_decades": 1.8}, {"celsius": 600, "log10_per_second": {"r²SCAN+rVV10": -6.3, "CCSD(T) on a cluster": -6.4, "HSE06-D3(BJ)": -5.0, "rev-vdW-DF2": -5.5, "RPBE": -9.3, "ωB97M-V": -5.6}, "spread_in_decades": 1.4}, {"celsius": 800, "log10_per_second": {"r²SCAN+rVV10": -4.6, "CCSD(T) on a cluster": -4.7, "HSE06-D3(BJ)": -3.6, "rev-vdW-DF2": -3.9, "RPBE": -7.0, "ωB97M-V": -4.0}, "spread_in_decades": 1.1}, {"celsius": 1000, "log10_per_second": {"r²SCAN+rVV10": -3.4, "CCSD(T) on a cluster": -3.5, "HSE06-D3(BJ)": -2.5, "rev-vdW-DF2": -2.8, "RPBE": -5.4, "ωB97M-V": -2.9}, "spread_in_decades": 1.0}]}, {"of": "From the path's start over the saddle. The molecule can desorb instead, so this doesn't rank gases by how readily they react.", "rates": [{"celsius": 400, "log10_per_second": {"r²SCAN+rVV10": -0.8, "CCSD(T) on a cluster": -1.8, "HSE06-D3(BJ)": -0.3, "rev-vdW-DF2": 0.0, "RPBE": null, "ωB97M-V": -0.8}, "spread_in_decades": 1.8}, {"celsius": 600, "log10_per_second": {"r²SCAN+rVV10": 2.1, "CCSD(T) on a cluster": 1.4, "HSE06-D3(BJ)": 2.5, "rev-vdW-DF2": 2.7, "RPBE": null, "ωB97M-V": 2.2}, "spread_in_decades": 1.3}, {"celsius": 800, "log10_per_second": {"r²SCAN+rVV10": null, "CCSD(T) on a cluster": 3.3, "HSE06-D3(BJ)": 4.3, "rev-vdW-DF2": 4.5, "RPBE": null, "ωB97M-V": 4.0}}, {"celsius": 1000, "log10_per_second": {"r²SCAN+rVV10": null, "CCSD(T) on a cluster": 4.7, "HSE06-D3(BJ)": 5.5, "rev-vdW-DF2": null, "RPBE": null, "ωB97M-V": 5.3}}]}, {"of": "Backwards from the path's end over the saddle. The molecule can desorb instead, so this doesn't rank gases by how readily they react.", "rates": [{"celsius": 400, "log10_per_second": {"r²SCAN+rVV10": null, "CCSD(T) on a cluster": -2.8, "HSE06-D3(BJ)": -1.5, "rev-vdW-DF2": -0.7, "RPBE": null, "ωB97M-V": -1.7}}, {"celsius": 600, "log10_per_second": {"r²SCAN+rVV10": null, "CCSD(T) on a cluster": 0.5, "HSE06-D3(BJ)": 1.5, "rev-vdW-DF2": null, "RPBE": null, "ωB97M-V": 1.3}}]}]}, "notes": ["HSE06-D3(BJ)'s values are less sure, since the program warned of the saddle (dispersion reference change)."], "states": {"about": "All of these are r²SCAN+rVV10's, unless a key names another method. An atom's number is its place in the cell, and a bonded neighbour is any atom within about 1.3 times the sum of the covalent radii, which at a saddle can be a mere contact. Energies count from the surface before the step, with any arriving gas far away. An imaginary wavenumber is from DFT's curvature along a direction that the optimiser's model gave, so its size is a lower limit. Stiff vibrations are the harmonic ones above 1300 cm⁻¹, of the atoms around the reacting bonds alone. Bader's charges are left out where their basins were doubtful, and on a slab with covalent bonds between like atoms, where their signs can mislead. Löwdin's are on another scale, and are too positive by the electrons that their orbitals miss, as their mean shows. A slab's gap and edges are those of the whole thin slab at its k-points, surface states and underside included, so they aren't the material's own. Those points omit Γ, so they can overstate even the slab's gap, and serve only to compare states. Where a molecule has no bound empty level, its LUMO is a state of its box. The dipole is the whole cell's, and is positive where its positive end is on top.", "in_order": [{"state": "the surface before the step", "is": "a minimum", "lengths_Å": {"Si27–H303": 1.5}, "stiff_vibrations_per_cm": [2137, 2161], "bonded_neighbours_Å": {"Si27": "H303 1.50, Si59 2.34, Si3 2.36, Si58 2.36", "H303": "Si27 1.50"}, "loewdin_charges_e": {"Si27": 0.14, "H303": -0.05, "mean of all atoms": 0.04}, "gap_eV": {"r²SCAN+rVV10": 1.98, "HSE06-D3(BJ)": 2.43}, "band_edges_from_the_vacuum_eV": {"r²SCAN+rVV10": {"highest_filled": -5.4, "lowest_empty": -3.42}, "HSE06-D3(BJ)": {"highest_filled": -5.65, "lowest_empty": -3.22}}, "dipole_e_Å": 0.44}, {"state": "the arriving gas", "is": "a molecule of Si₂H₆", "lengths_Å": {"H310–Si306": 3.17, "Si305–Si306": 2.34, "Si305–H310": 1.48}, "stiff_vibrations_per_cm": [2209, 2214, 2215, 2216, 2224, 2225], "bonded_neighbours_Å": {"Si305": "H310 1.48, H311 1.48, H312 1.48, Si306 2.34", "Si306": "H309 1.48, H308 1.48, H307 1.48, Si305 2.34", "H310": "Si305 1.48"}, "loewdin_charges_e": {"Si305": 0.4, "Si306": 0.4, "H310": -0.07, "mean of all atoms": 0.05}, "homo_lumo_gap_eV": {"r²SCAN+rVV10": 7.19, "HSE06-D3(BJ)": 7.45}}, {"state": "the path's start", "is": "a minimum", "energy_eV": -0.29, "lengths_Å": {"Si305–Si27": 4.91, "Si305–H303": 4.05, "H310–Si306": 3.15, "Si305–Si306": 2.34, "Si305–H310": 1.49, "Si27–H303": 1.5}, "stiff_vibrations_per_cm": [2137, 2162, 2196, 2204, 2205, 2214, 2216, 2223], "bonded_neighbours_Å": {"Si27": "H303 1.50, Si59 2.34, Si3 2.36, Si58 2.36", "H303": "Si27 1.50", "Si305": "H312 1.48, H310 1.49, H311 1.49, Si306 2.34", "Si306": "H308 1.49, H309 1.49, H307 1.49, Si305 2.34", "H310": "Si305 1.49"}, "loewdin_charges_e": {"Si27": 0.14, "H303": -0.05, "Si305": 0.39, "Si306": 0.39, "H310": -0.06, "mean of all atoms": 0.04}, "gap_eV": {"r²SCAN+rVV10": 1.97, "HSE06-D3(BJ)": 2.43}, "dipole_e_Å": 0.45}, {"state": "the saddle", "is": "a saddle", "energy_eV": 1.46, "lengths_Å": {"Si305–Si27": 3.06, "Si305–H303": 2.21, "H310–Si306": 1.56, "Si305–Si306": 2.61, "Si305–H310": 1.82, "Si27–H303": 1.52}, "angles_deg": {"Si306–Si305–Si27": 148, "H310–Si305–Si27": 176, "H303–Si27–Si305": 43, "Si306–Si305–H303": 175, "H310–Si305–H303": 148, "Si27–H303–Si305": 109, "Si305–Si306–H310": 43, "Si305–H310–Si306": 100}, "imaginary_wavenumber_per_cm": 54, "stiff_vibrations_per_cm": [1749, 2007, 2110, 2133, 2163, 2172, 2239, 2262], "bonded_neighbours_Å": {"Si27": "H303 1.52, Si59 2.35, Si3 2.36, Si58 2.37", "H303": "Si27 1.52", "Si305": "H312 1.50, H311 1.50, H310 1.82, Si306 2.61", "Si306": "H308 1.48, H307 1.48, H309 1.49, H310 1.56, Si305 2.61", "H310": "Si306 1.56, Si305 1.82"}, "loewdin_charges_e": {"Si27": 0.15, "H303": -0.05, "Si305": 0.13, "Si306": 0.6, "H310": -0.01, "mean of all atoms": 0.04}, "gap_eV": {"r²SCAN+rVV10": 1.95, "HSE06-D3(BJ)": 2.41}, "dipole_e_Å": 0.6}, {"state": "the path's end", "is": "a minimum", "energy_eV": -0.33, "lengths_Å": {"Si305–Si27": 2.35, "Si305–H303": 1.48, "H310–Si306": 1.48, "Si305–Si306": 5.59, "Si305–H310": 5.8, "Si27–H303": 3.21}, "stiff_vibrations_per_cm": [2163, 2199, 2207, 2218, 2223, 2233, 2237, 2244], "bonded_neighbours_Å": {"Si27": "Si305 2.35, Si59 2.35, Si3 2.35, Si58 2.37", "H303": "Si305 1.48", "Si305": "H303 1.48, H312 1.48, H311 1.49, Si27 2.35", "Si306": "H310 1.48, H308 1.48, H309 1.48, H307 1.48", "H310": "Si306 1.48"}, "loewdin_charges_e": {"Si27": -0.02, "H303": -0.07, "Si305": 0.4, "Si306": 0.54, "H310": -0.09, "mean of all atoms": 0.04}, "gap_eV": {"r²SCAN+rVV10": 1.97, "HSE06-D3(BJ)": 2.43}, "dipole_e_Å": 0.43}, {"state": "the surface after the step", "is": "a minimum", "lengths_Å": {"Si305–Si27": 2.35, "Si305–H303": 1.48, "Si27–H303": 3.21}, "stiff_vibrations_per_cm": [2162, 2199, 2207, 2217], "bonded_neighbours_Å": {"Si27": "Si305 2.35, Si59 2.35, Si3 2.35, Si58 2.37", "H303": "Si305 1.48", "Si305": "H303 1.48, H312 1.49, H311 1.49, Si27 2.35"}, "loewdin_charges_e": {"Si27": -0.02, "H303": -0.07, "Si305": 0.4, "mean of all atoms": 0.04}, "gap_eV": {"r²SCAN+rVV10": 1.97, "HSE06-D3(BJ)": 2.43}, "band_edges_from_the_vacuum_eV": {"r²SCAN+rVV10": {"highest_filled": -5.4, "lowest_empty": -3.43}, "HSE06-D3(BJ)": {"highest_filled": -5.66, "lowest_empty": -3.23}}, "dipole_e_Å": 0.42}, {"state": "the leaving gas", "is": "a molecule of SiH₄", "lengths_Å": {"H310–Si306": 1.48}, "stiff_vibrations_per_cm": [2237, 2242, 2243, 2244], "bonded_neighbours_Å": {"Si306": "H309 1.48, H308 1.48, H307 1.48, H310 1.48", "H310": "Si306 1.48"}, "loewdin_charges_e": {"Si306": 0.56, "H310": -0.08, "mean of all atoms": 0.05}, "homo_lumo_gap_eV": {"r²SCAN+rVV10": 8.81, "HSE06-D3(BJ)": 9.02}}]}, "structures": {"about": "Positions in Å of the reacting groups and the atoms that hold them, with the vacuum along +z. The slab is periodic in its plane, so two bonded atoms may be printed a cell apart. The minima and saddles are r²SCAN+rVV10's.", "the path's start": "Si3 8.40 15.39 15.00; Si27 7.76 13.48 13.77; Si58 5.77 13.48 12.50; Si59 9.60 13.39 12.33; H303 7.78 12.26 14.63; Si305 10.61 12.11 17.53; Si306 12.83 12.85 17.63; H307 13.35 13.21 16.28; H308 12.93 14.04 18.51; H309 13.69 11.77 18.18; H310 10.11 11.90 18.92; H311 9.73 13.11 16.87; H312 10.50 10.83 16.79", "the saddle": "Si3 8.42 15.38 15.02; Si27 7.75 13.50 13.76; Si58 5.76 13.49 12.48; Si59 9.63 13.37 12.35; H303 7.66 12.23 14.59; Si305 9.09 12.37 16.27; Si306 10.88 12.68 18.14; H307 11.99 12.78 17.18; H308 10.31 13.97 18.58; H309 11.37 11.95 19.35; H310 9.81 11.60 17.76; H311 7.82 12.15 17.05; H312 9.37 10.98 15.77", "the path's end": "Si3 8.40 15.47 14.96; Si27 7.74 13.53 13.82; Si58 5.77 13.49 12.51; Si59 9.59 13.37 12.37; H303 6.45 11.16 15.56; Si305 7.63 12.06 15.65; Si306 13.01 12.31 17.17; H307 13.44 13.49 16.39; H308 11.55 12.40 17.43; H309 13.74 12.27 18.45; H310 13.30 11.08 16.40; H311 7.46 12.90 16.86; H312 8.87 11.26 15.82"}, "run_times": ["relaxations with the learned potential PET-MAD and D3(BJ) (304 atoms): 45 s on 8 vCPUs (AMD EPYC).", "search for the step's paths with the learned potential PET-MAD and D3(BJ) (312 atoms): 9,092 s on 16 vCPUs (Intel Xeon).", "r²SCAN+rVV10 relaxation in our DFT code, with the learned potential PET-MAD choosing the steps, 5 runs (304 to 312 atoms): 172 to 524 s each on 16 vCPUs (AMD EPYC, Intel Xeon).", "a run of our DFT code that needed more memory, 11 runs (304 to 312 atoms): 141 to 433 s each on 16 vCPUs (AMD EPYC, Intel Xeon).", "r²SCAN+rVV10 single point in our DFT code, with a search for lower electronic states, 8 runs (304 to 312 atoms): 195 to 304 s each on 32 vCPUs (AMD EPYC).", "r²SCAN+rVV10 relaxation of a molecule in our DFT code, with the learned potential PET-MAD choosing the steps, 2 runs (5 to 8 atoms): 16 to 37 s each on 8 vCPUs (AMD EPYC, Intel Xeon).", "r²SCAN+rVV10 single point of a molecule in our DFT code, with a search for lower electronic states, 2 runs (5 to 8 atoms): 25 to 28 s each on 8 vCPUs (AMD EPYC).", "r²SCAN+rVV10 search for saddles and their ends in our DFT code, with the learned potential PET-MAD choosing the steps (312 atoms): 6,976 s on 16 vCPUs (AMD EPYC).", "rev-vdW-DF2 single point of a molecule in our DFT code, with a search for lower electronic states, 2 runs (5 to 8 atoms): 11 to 29 s each on 8 vCPUs (AMD EPYC, Intel Xeon).", "RPBE single point of a molecule in our DFT code, with a search for lower electronic states, 2 runs (5 to 8 atoms): 6 to 13 s each on 8 vCPUs (AMD EPYC, Intel Xeon).", "HSE06-D3(BJ) single point of a molecule in our DFT code, with a search for lower electronic states, 2 runs (5 to 8 atoms): 13 to 34 s each on 8 vCPUs (AMD EPYC, Intel Xeon).", "ωB97M-V single point of a molecule in our DFT code, with a search for lower electronic states, 2 runs (5 to 8 atoms): 54 to 119 s each on 8 vCPUs (AMD EPYC, Intel Xeon).", "rev-vdW-DF2 single point in our DFT code, with a search for lower electronic states (304 atoms): 209 s on 32 vCPUs (Intel Xeon).", "RPBE single point in our DFT code, with a search for lower electronic states (304 atoms): 386 s on 16 vCPUs (AMD EPYC).", "HSE06-D3(BJ) single point in our DFT code, with a search for lower electronic states (304 atoms): 48 s on one H100.", "ωB97M-V single point in our DFT code, with a search for lower electronic states (304 atoms): 264 s on one H200.", "rev-vdW-DF2 single points on 4 structures in our DFT code, with a search for lower electronic states (312 atoms): 892 s on 32 vCPUs (AMD EPYC).", "RPBE single points on 4 structures in our DFT code, with a search for lower electronic states (312 atoms): 702 s on 32 vCPUs (AMD EPYC).", "HSE06-D3(BJ) single points on 4 structures in our DFT code, with a search for lower electronic states (312 atoms): 183 s on one H200.", "ωB97M-V single points on 4 structures in our DFT code, with a search for lower electronic states (312 atoms): 1,130 s on one H200.", "r²SCAN+rVV10 force constants by finite differences in our DFT code, 5 runs (304 to 312 atoms): 2,903 to 4,900 s each on 16 vCPUs (AMD EPYC, Intel Xeon).", "r²SCAN+rVV10 force constants by finite differences in our DFT code, 2 runs (5 to 8 atoms): 80 to 129 s each on 8 vCPUs (AMD EPYC, Intel Xeon).", "single points of a molecule or a capped cluster in HSE06-D3(BJ), ωB97M-V, r²SCAN+rVV10, in a triple-zeta basis, in our DFT code, 7 runs (5 to 22 atoms): 5 to 19 s each on 8 vCPUs (AMD EPYC).", "CCSD(T) of a molecule or a capped cluster in a triple-zeta basis, with MP2 in a quadruple-zeta one, in our DFT code, 4 runs (5 to 17 atoms): 6 to 83 s each on 8 vCPUs (AMD EPYC, Intel Xeon).", "CCSD(T) of a molecule or a capped cluster in a triple-zeta basis, with MP2 in a quadruple-zeta one, in our DFT code, 3 runs (22 atoms): 97 to 240 s each on 16 vCPUs (AMD EPYC, Intel Xeon)."]}